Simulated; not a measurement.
{"formula": "Mg2Al2Se5", "space_group": "P-3m1", "property": "shifts of the vibrations at Γ with pressure", "method": {"name": "harmonic modes at Γ, from force constants by displacements in r²SCAN+rVV10, in cells with 2% less and more volume, with the shape and atoms relaxed", "program": "The DFT code, with our own scripts for the modes and their slopes", "known_error": "In our tests on 14 insulators without moments, half of 62 measured slopes, all under 10 cm⁻¹ per GPa, were met within 0.4, and nine in ten within 1.1."}, "notes": ["A Grüneisen parameter is −d ln ν/d ln V, and a slope is that times the frequency over the bulk modulus, both at zero pressure and 0 K.", "Under 50 cm⁻¹ neither a Grüneisen parameter nor a slope counts as a value, since a small error in the forces can change them much.", "In our tests, two codes' Grüneisen parameters differed by up to 0.15 for lines above 170 cm⁻¹, and mostly by up to 0.4 for those from 90 to 150, and none under 90 was compared. For a line near 90 cm⁻¹ that pressure softens fast, they were −5.9 and −4.4.", "Polar modes are taken at their transverse frequencies.", "The remaining notes are on the crystal's structure and ground state.", "The gap in r²SCAN+rVV10 is typically 20 to 30% too narrow, by our tests."], "structure": {"cell": {"a": 3.873, "c": 16.034}, "sites": [["Mg", "2d", "1/3", "2/3", 0.099], ["Al", "2d", "1/3", "2/3", 0.67], ["Se", "1a", 0, 0, 0], ["Se", "2d", "1/3", "2/3", 0.3956], ["Se", "2d", "1/3", "2/3", 0.8126]], "relaxed_in": "r²SCAN+rVV10", "starting_structure": "a calculated one from the Materials Project"}, "values": {"highest_mode_slope_cm-1_per_GPa": 6.0, "highest_mode_gruneisen_parameter": 0.47, "least_gruneisen_parameter_of_modes_from_50_cm-1": 0.3, "modes": [{"frequency_cm-1": 38, "symmetry": "Eg", "allowed_in": "Raman", "gruneisen_parameter": null, "slope_cm-1_per_GPa": null, "kinetic_energy_and_motion": "Se 76%, Al 22%"}, {"frequency_cm-1": 47, "symmetry": "Eu", "allowed_in": "infrared", "gruneisen_parameter": null, "slope_cm-1_per_GPa": null, "kinetic_energy_and_motion": "Se 78%"}, {"frequency_cm-1": 70, "symmetry": "Eg", "allowed_in": "Raman", "gruneisen_parameter": 0.3, "slope_cm-1_per_GPa": 0.5, "kinetic_energy_and_motion": "Se 84%"}, {"frequency_cm-1": 74, "symmetry": "A1g", "allowed_in": "Raman", "gruneisen_parameter": 3.3, "slope_cm-1_per_GPa": 6.5, "kinetic_energy_and_motion": "Se 84%"}, {"frequency_cm-1": 100, "symmetry": "Eu", "allowed_in": "infrared", "gruneisen_parameter": 1.4, "slope_cm-1_per_GPa": 3.8, "kinetic_energy_and_motion": "Se 99%"}, {"frequency_cm-1": 130, "symmetry": "A2u", "allowed_in": "infrared", "gruneisen_parameter": 0.6, "slope_cm-1_per_GPa": 2.0, "kinetic_energy_and_motion": "Se 90%"}, {"frequency_cm-1": 189, "symmetry": "A1g", "allowed_in": "Raman", "gruneisen_parameter": 0.66, "slope_cm-1_per_GPa": 3.4, "kinetic_energy_and_motion": "Se 92%"}, {"frequency_cm-1": 197, "symmetry": "A2u", "allowed_in": "infrared", "gruneisen_parameter": 0.54, "slope_cm-1_per_GPa": 2.8, "kinetic_energy_and_motion": "Se 93%"}, {"frequency_cm-1": 225, "symmetry": "Eu", "allowed_in": "infrared", "gruneisen_parameter": 1.22, "slope_cm-1_per_GPa": 7.3, "kinetic_energy_and_motion": "Mg 81%, Se 19%"}, {"frequency_cm-1": 229, "symmetry": "Eg", "allowed_in": "Raman", "gruneisen_parameter": 1.05, "slope_cm-1_per_GPa": 6.4, "kinetic_energy_and_motion": "Mg 85%"}, {"frequency_cm-1": 285, "symmetry": "Eg", "allowed_in": "Raman", "gruneisen_parameter": 0.82, "slope_cm-1_per_GPa": 6.2, "kinetic_energy_and_motion": "Al 75%, Se 25%; stretches Al–Se"}, {"frequency_cm-1": 285, "symmetry": "Eu", "allowed_in": "infrared", "gruneisen_parameter": 0.82, "slope_cm-1_per_GPa": 6.2, "kinetic_energy_and_motion": "Al 75%, Se 25%; stretches Al–Se"}, {"frequency_cm-1": 285, "symmetry": "A2u", "allowed_in": "infrared", "gruneisen_parameter": 0.5, "slope_cm-1_per_GPa": 3.8, "kinetic_energy_and_motion": "Mg 78%, Se 22%"}, {"frequency_cm-1": 328, "symmetry": "A1g", "allowed_in": "Raman", "gruneisen_parameter": 0.59, "slope_cm-1_per_GPa": 5.2, "kinetic_energy_and_motion": "Mg 92%"}, {"frequency_cm-1": 460, "symmetry": "A2u", "allowed_in": "infrared", "gruneisen_parameter": 0.41, "slope_cm-1_per_GPa": 5.0, "kinetic_energy_and_motion": "Al 84%, Se 15%; stretches Al–Se"}, {"frequency_cm-1": 480, "symmetry": "A1g", "allowed_in": "Raman", "gruneisen_parameter": 0.47, "slope_cm-1_per_GPa": 6.0, "kinetic_energy_and_motion": "Al 83%, Se 17%; stretches Al–Se"}], "bulk_modulus_GPa": 37, "percent_change_of_axes_for_1_percent_of_volume": {"a": 0.21, "c": 0.57}}, "ground_state": {"method": "r²SCAN+rVV10", "program": "dft", "energy_above_hull_meV_per_atom": 17, "magnetic_order": "none"}, "notes_on_the_results": {"notes": ["A separate calculation of its harmonic spectrum, by frozen waves, found no imaginary mode at its own wavevectors."]}, "run_times": {"this_property": ["r²SCAN+rVV10 relaxation in a fixed cell, 7 runs (9 atoms, 225 k-points): from 9 s (4 steps) to 14 s (5 steps) on 16 vCPUs (AMD EPYC), summing to 71 s.", "r²SCAN+rVV10 finite-difference Γ-point phonons with their ground state, 3 runs (9 atoms, 98 k-points): 17 to 31 s each on 16 vCPUs (AMD EPYC), summing to 76 s.", "Together these used 39 vCPU-minutes."]}}